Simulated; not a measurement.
{"formula": "PtAlRhO6", "space_group": "P-31c", "property": "orbital make-up of the electronic states", "method": {"name": "r²SCAN, with Löwdin's projections of the states", "program": "our DFT code", "known_error": "In our tests on 61 crystals, our DFT code and VASP agreed within 0.05 eV on a centre and 1 point on a share nine times in ten, but another choice of orbitals often changes a share by 10 to 60% of itself, and typically moves a centre by 0.1 eV, or by 0.3 for an early metal's d and 0.7 for a metal's p."}, "notes": ["Our DFT code projects the states on free atoms' orbitals, made orthogonal by Löwdin's method, and our own script averages over energy, so counts and shares are approximate.", "A shell's centre is the mean energy of the middle 80% of its filled states, over all its element's atoms, and its marks are the means around their 10% and 90% points. Its count includes its share of the bonds, so a formally empty shell has one too.", "What a shell has below the lowest energy that is counted, as in the 2s bands of N, O and F, is left out, so its count can be short.", "Energies are from the Fermi level, and states are counted down to −12 eV. A shell may have gaps between its marks, so its centre is a mean and needn't be a level. Weight in a distant band can pull a mark far out, and the centre too.", "Densities of states are of both spins, and are converged to about 5%, except beside narrow peaks and in dips. Those at the Fermi level are averaged over about 0.1 eV, so beside a steep edge they take in its tail.", "The rest of the states lies in shells that aren't named, such as most elements' outer s, or in no orbital, as between the atoms. Most metals' empty p shells aren't projected on, so their neighbours' counts and shares take in part of that weight.", "These states are calculated without spin–orbit coupling, which would split Pt 5d.", "The remaining notes are on the crystal's structure and ground state.", "Without a U, r²SCAN can turn an insulating oxide or halide with moments into a metal.", "The magnetic orders were compared without spin–orbit coupling, which is strong on Rh, and can change which is lowest.", "r²SCAN can give a metal moments that are too large, or that the real one lacks, and can choose the wrong order."], "caution": "The crystal's structure or ground state is in some doubt; see the notes after the results.", "values": {"filled_shells": {"Pt 5d": {"electrons_per_atom": 7.5, "centre_eV": -4.57, "lower_mark_eV": -7.7, "upper_mark_eV": -1.0}, "Al 3p": {"electrons_per_atom": 0.6, "centre_eV": -5.5, "lower_mark_eV": -7.7, "upper_mark_eV": -2.2}, "Rh 4d": {"electrons_per_atom": 6.9, "centre_eV": -3.55, "lower_mark_eV": -7.3, "upper_mark_eV": -0.7}, "O 2p": {"electrons_per_atom": 4.9, "centre_eV": -4.14, "lower_mark_eV": -7.4, "upper_mark_eV": -1.1}}, "states_at_the_fermi_level_per_eV_per_atom": 0.21, "mean_states_per_eV_per_atom_in_ranges_from_the_fermi_level": {"−1.5 to 0 eV": 0.53, "−0.3 to 0 eV": 0.42, "0 to 0.3 eV": 0.27, "0 to 1.5 eV": 0.15}, "shares_at_the_fermi_level_percent": {"O 2p": 62, "Rh 4d": 21, "Pt 5d": 15, "the rest": 2}, "states_at_the_fermi_level_per_eV_per_atom_of_its_element": {"Pt 5d": 0.27, "Al 3p": 0.008, "Rh 4d": 0.39, "O 2p": 0.2}}, "structure": {"cell": {"a": 4.939, "c": 8.368}, "sites": [["Pt", "2c", "1/3", "2/3", 0.25], ["Al", "2d", "2/3", "1/3", 0.25], ["Rh", "2b", 0, 0, 0], ["O", "12i", 0.0171, 0.347, 0.6275]], "relaxed_in": "r²SCAN", "starting_structure": "a calculated one from the Alexandria database"}, "ground_state": {"method": "r²SCAN", "program": "our DFT code", "energy_above_hull_meV_per_atom": 81, "magnetic_order": "ferromagnetic"}, "notes_on_the_results": {"notes": ["Within 1.5 eV of the Fermi level the density of states, per eV and atom and averaged over about 0.1 eV, is highest (0.73) at −0.75 eV. Unaveraged, it is under 0.002, as in a gap or a very light band, from about +0.88 to +1.38 eV.", "The remaining notes are on the crystal's structure and ground state.", "The Rh ions lie on a symmetry axis and, by a rough count from the net moment, may have their d level partly filled, and no run started from a Jahn–Teller distortion that alternates from ion to ion. So r²SCAN could have missed a gap that needs such a distortion, or an order of the orbitals or charges."]}, "run_times": {"this_property": ["Our DFT code, r²SCAN single point with density of states (18 atoms, 320 k-points, 1,800-point k-mesh for the density of states, spin-polarised): 67 s on 16 vCPUs (Intel Xeon)."]}}